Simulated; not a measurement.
{"formula": "Ti3Au4Sn4", "space_group": "I-42m", "property": "Mössbauer parameters", "of": {"nucleus": "119Sn"}, "method": {"name": "r²SCAN", "program": "dft", "known_error": "In our tests its isomer shifts missed 27 measured ones by 0.12 mm/s on average, and its splittings were typically a quarter off, and too large for tin(II)."}, "notes": ["The parameters are for atoms at rest. Velocities are for the γ ray of 23.87 keV. The splitting has the sign of eQVzz, for the excited level's tabulated quadrupole moment Q of −132 mb (Stone, IAEA, INDC(NDS)-0833, 2021). A site's number counts its element's sites in the structure's order.", "The isomer shift is against CaSnO₃ or SnO₂, from the density at the nucleus by a straight line that is fitted to the measured shifts of 27 sites. How well it ranks similar crystals hasn't been tested.", "Spin–orbit coupling is left out, which can move the gradients at and beside Au and Sn. In our tests it moved some heavy elements' by next to nothing, and Bi's in Bi₂Se₃ by over half.", "The remaining notes are on the crystal's structure and ground state.", "In an intermetallic compound, boride, carbide or silicide of a transition metal, the gap in r²SCAN can be too wide as well as too narrow."], "values": {"sites": {"Sn1": {"isomer_shift_mm_per_s": 1.7, "quadrupole_splitting_mm_per_s": -0.93, "Vzz_1e21_V_per_m2": 11.3, "asymmetry": 0.08, "Vzz_axis": "at right angles to c"}, "Sn2": {"isomer_shift_mm_per_s": 1.69, "quadrupole_splitting_mm_per_s": 0.91, "Vzz_1e21_V_per_m2": -10.1, "asymmetry": 0.73, "Vzz_axis": "at right angles to c"}}, "mean_isomer_shift_mm_per_s": 1.69}, "structure": {"cell": {"a": 6.283, "c": 12.554}, "sites": [["Ti", "2a", 0, 0, 0], ["Ti", "4d", 0, 0.5, 0.25], ["Au", "8i", 0.2337, 0.2337, 0.1288], ["Sn", "4c", 0, 0.5, 0], ["Sn", "4e", 0, 0, 0.2687]], "relaxed_in": "r²SCAN", "starting_structure": "a calculated one from the Open Quantum Materials Database"}, "ground_state": {"method": "r²SCAN", "program": "dft", "energy_above_hull_meV_per_atom": 0, "magnetic_order": "none"}, "notes_on_the_results": {"notes": ["By Löwdin's projections, Sn1's valence shell holds 1.55 s and 3.15 p electrons, of which the p orbital along the axis of Vzz holds 0.95 electrons, and the two across it 1.10 each on average; Sn2's valence shell holds 1.54 s and 3.17 p electrons, of which the p orbital along the axis of Vzz holds 1.14 electrons, and the two across it 1.01 each on average. These counts move charge from anions to cations, so they compare only between sites with like neighbours, and to about 0.03 electron. In our tests an imbalance of under 0.2 electron followed the gradient poorly. In a few test crystals an s electron was worth about +3.6 mm/s of shift, and a p electron −0.4."]}, "run_times": {"this_property": ["r²SCAN single point with electric field gradients (11 atoms, 147 k-points): 16 s on 4 vCPUs (AMD EPYC).", "r²SCAN single point (11 atoms, 147 k-points): 21 s on 4 vCPUs (AMD EPYC).", "Together these used 2.5 vCPU-minutes."]}}